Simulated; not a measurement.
{"formula": "In3VF6", "space_group": "Pnnm", "property": "dielectric response", "method": {"name": "r²SCAN+U (U = 1 eV on V) finite displacements for the vibrations and the Born charges, by forces and Berry phases, and HSE06 perturbation theory for the electronic permittivity, at 0 K, in its magnetic order and averaged over that order's domains", "program": "dft", "known_error": "In our tests of this method on magnetic insulators in which HSE06 gave a value, most of them with a U, the electronic permittivity was typically 5% from the measured one (12 crystals, whose mean errors reached 10%), and the static one typically 7% (15, many measured at room temperature, whose mean errors reached 21%)."}, "notes": ["Perturbation theory here doesn't take r²SCAN with spin, so the electronic permittivity is HSE06's, on the same structure.", "The indices and the reflectance, at normal incidence, hold well below the gap and above the vibrations, and the polarisability is by Clausius and Mossotti's relation. A single permittivity is a mean over directions, and the single index and the reflectance follow from the mean electronic permittivity. The principal indices are listed lowest first, and the birefringence is their spread.", "Tensors have x along a and y in the plane of a and b, and a Born tensor is that of the atom at its site's listed position, with a row for each direction of the field. An element's sites are numbered in the structure's order.", "The listed frequencies are harmonic, at Γ and transverse, with each degenerate set given once, and a negative one is imaginary. Stability away from Γ wasn't calculated.", "The remaining notes are on the crystal's structure and ground state.", "In our tests on five chlorides and bromides, the gap in r²SCAN with a U was up to 1.5 eV too narrow. We have tested no fluoride, whose gap may be several eV too narrow.", "r²SCAN+U can choose the wrong magnetic order, or give one to a crystal that really has none."], "caution": "Some of these results are doubtful; see the notes after them.", "values": {"static_permittivity": null, "electronic_permittivity": 4.93, "ionic_permittivity": null, "refractive_index": 2.22, "principal_refractive_indices": [1.786, 2.026, 2.735], "birefringence": 0.949, "reflectance_below_the_gap": 0.143, "electronic_polarisability_Å3_per_formula_unit": 24.7, "static_permittivity_tensor": null, "electronic_permittivity_tensor": [[3.19, 0, 0], [0, 4.11, 0], [0, 0, 7.48]], "born_charges_e": [{"site": "In1", "mean": 2.09, "tensor": [[1.6, 0.63, 0], [0.74, 1.93, 0], [0, 0, 2.75]]}, {"site": "In2", "mean": 1.8, "tensor": [[2.08, 0.32, 0], [0.86, 2.27, 0], [0, 0, 1.05]]}, {"site": "V", "mean": 3.9, "tensor": [[3.35, 0.08, 0], [0.92, 3.74, 0], [0, 0, 4.6]]}, {"site": "F1", "mean": -1.53, "tensor": [[-1.9, 0.17, 0], [-0.22, -1.78, 0], [0, 0, -0.91]]}, {"site": "F2", "mean": -1.63, "tensor": [[-1.33, 0.08, -0.38], [0.05, -1.66, -0.99], [-0.33, -1.1, -1.91]]}], "infrared_active_frequencies_cm-1": [-34, -15, 23, 39, 47, 61, 78, 101, 103, 114, 133, 139, 143, 207, 208, 223, 253, 282, 283, 303, 305, 446, 454, 471, 490, 495], "permittivity_that_each_adds": null, "other_optical_frequencies_cm-1": [-11, 26, 41, 41, 60, 62, 63, 76, 80, 96, 98, 125, 134, 145, 195, 195, 218, 222, 227, 249, 250, 251, 260, 332, 386, 392, 392, 408, 470, 518, 522], "highest_polar_longitudinal_frequency_cm-1": 542}, "structure": {"cell": {"a": 7.612, "b": 8.654, "c": 5.552}, "sites": [["In", "2a", 0, 0, 0], ["In", "4g", 0.4181, 0.2738, 0], ["V", "2c", 0, 0.5, 0], ["F", "4g", 0.1205, 0.2953, 0], ["F", "8h", 0.1572, 0.5733, 0.2461]], "relaxed_in": "r²SCAN+U (U = 1 eV on V)", "starting_structure": "a calculated one from the Alexandria database"}, "ground_state": {"method": "r²SCAN+U", "program": "dft", "energy_above_hull_meV_per_atom": 34, "magnetic_order": "ferromagnetic", "kind_of_order_is_decided_in_this_method": false}, "notes_on_the_results": {"notes": ["The static permittivity is too unsure to count as a result. A vibration at Γ is imaginary, at 34i cm⁻¹, so in r²SCAN+U the crystal would distort, unless zero-point motion or heat holds it. The ions' response holds only at a minimum. Moving the atoms along the vibration at 34i cm⁻¹ would lower the space group to Pmn2_1. From the electrons and the real vibrations alone, the static permittivity would be 10.2 along a, 14.2 along b and 75.3 along c, with a mean of 33.2. That leaves out a polar vibration that came out imaginary or at zero, so a real crystal's value may be far higher for a field along that vibration's dipole.", "The lowest optical vibration's kinetic energy is 92% In, and the highest one's 100% F.", "By site, the lowest vibration's kinetic energy is 72% In1 and 20% In2.", "Where the gap without exact exchange is narrow or closed, as it is here, HSE06's electronic permittivity can be far off.", "The structure's symmetry forbids piezoelectricity.", "For comparison, the crystal was relaxed again and calculated wholly in PBEsol, with a U of 2.4 eV on V. Its volume there is 1.4% smaller. Its gap on the k-mesh is then 1.42 eV. That gives a mean electronic permittivity of 5.53 and no firm static one, with the lowest vibration at 29i cm⁻¹. That relaxation, and any run in PBEsol with phonons or Berry phases, count in this record's times, but not in its values.", "The remaining notes are on the crystal's structure and ground state.", "The crystal's relaxation began in space group P2_1/c with 20 atoms in the primitive cell, and ended within 0.03 Å of the higher symmetry of space group Pnnm.", "The magnetic order is undecided, since the lowest states are too close to rank with confidence."]}, "run_times": {"this_property": ["r²SCAN+U finite-difference Γ-point phonons with their ground state, 2 runs (20 atoms, spin-polarised): 12 min (60 k-points) and 50 min (240 k-points) on 16 vCPUs (AMD EPYC).", "r²SCAN+U single point with Berry-phase polarisation, 31 runs (20 atoms, 175 k-points, spin-polarised): 36 s to 2.4 min each on 16 vCPUs (AMD EPYC), summing to 48 min.", "HSE06 single point (20 atoms, 24 k-points, spin-polarised): 41 min on 16 vCPUs (AMD EPYC).", "HSE06 DFPT permittivity and Born charges with their ground state (20 atoms, 24 k-points, further k-points of its own for the field's response, spin-polarised): 3.0 h on 32 vCPUs (AMD EPYC).", "PBEsol+U single point, 4 runs (20 atoms, spin-polarised): from 13 s (16 k-points, light settings) to 22 s (24 k-points) on 4 vCPUs (AMD EPYC), summing to 68 s.", "PBEsol+U search for the lowest filling of the orbitals, 2 runs (20 atoms, 8 k-points, spin-polarised, light settings): 12 to 64 s each on 4 vCPUs (AMD EPYC).", "PBEsol+U relaxation, 2 runs (20 atoms, spin-polarised): 17 s (24 k-points, 8 steps) and 27 s (112 k-points, 2 steps) on 16 vCPUs (AMD EPYC).", "PBEsol+U single point with band energies, 2 runs (20 atoms, 112 k-points, spin-polarised): 22 s (bands at 76 k-points) and 25 s (bands at 21 k-points) on 16 vCPUs (AMD EPYC).", "PBEsol+U DFPT Γ-point phonons, permittivity and Born charges with their ground state (20 atoms, 60 k-points, 576-point k-mesh for the field's response in a reduced basis, spin-polarised): 19 min on 32 vCPUs (AMD EPYC).", "Together these used 147 vCPU-hours."]}}